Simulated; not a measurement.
{"formula": "BaAgIn2Ga", "space_group": "I4mm", "property": "relaxed structure and formation energy", "method": {"name": "r²SCAN", "program": "dft", "known_error": "On alloys and other crystals with few anions or none in our tests, it missed measured formation enthalpies by 0.05 eV per atom and volumes by 1.5% on average. Its competing phases and elements may have used one too. Put on one zero, their energies agreed within 0.13 meV per atom in nine of ten, but about one magnetic run in fifty ended in another state."}, "notes": ["A learned potential took the relaxation's first steps, and DFT finished it. No distortion of lower symmetry was looked for, except any that an order of spins or orbitals brings, so the crystal may be unstable against one.", "The hull is built from a list of measured and predicted phases of these elements, in the same method. Most of those were relaxed by a learned potential and then loosely by DFT, which in a few left the potential's cell as it was.", "In our tests the cohesive energies of 22 transition metals missed by 0.4 eV per atom on average, and a compound carries its elements' errors in proportion.", "The states at the Fermi level are averaged over about 0.1 eV.", "The formation energy is relative to bcc Ba, fcc Ag, tetragonal In and α-Ga.", "Our list of phases has no other structure of this formula, so none was compared."], "structure": {"cell": {"a": 4.657, "c": 12.05}, "sites": [["Ba", "2a", 0, 0, 0], ["Ag", "2a", 0, 0, 0.3873], ["In", "4b", 0, 0.5, 0.2481], ["Ga", "2a", 0, 0, 0.6064]], "relaxed_in": "r²SCAN", "before_relaxation": {"source": "a guess, made by putting other elements into another crystal's structure, and relaxing or resizing it with learned potentials", "space_group": "I4mm", "cell": {"a": 4.714, "c": 11.816}, "sites": [["Ba", "2a", 0, 0, 0], ["Ag", "2a", 0, 0, 0.3853], ["In", "4b", 0, 0.5, 0.2473], ["Ga", "2a", 0, 0, 0.6079]]}}, "values": {"formation_energy_eV_per_atom": -0.468, "energy_above_hull_meV_per_atom": 0, "cohesive_energy_eV_per_atom": 2.98, "band_gap_eV": 0.0, "states_at_fermi_level_per_eV_per_atom": 0.37, "unenhanced_sommerfeld_coefficient_mJ_per_K2_per_mol_of_atoms": 0.86, "density_g_per_cm3": 6.92, "volume_Å3_per_atom": 26.13, "magnetic_order": "none", "dimensions_of_bonding": 3, "is_polar": true, "nearest_neighbours_Å": {"Ag–Ga": 2.64, "Ag–In": 2.87, "Ba–Ga": 3.53}, "neighbours": {"Ba": "4 Ga at 3.53 Å, 4 Ag at 3.56 Å and 8 In (4 at 3.79 and 4 at 3.83 Å)", "Ag": "1 Ga at 2.64 Å, 4 In at 2.87 Å and 4 Ba at 3.56 Å", "In": "2 Ag at 2.87 Å, 2 Ga at 2.89 Å, 4 In at 3.29 Å and 4 Ba (2 at 3.79 and 2 at 3.83 Å) [distorted cuboctahedron]", "Ga": "1 Ag at 2.64 Å, 4 In at 2.89 Å and 4 Ba at 3.53 Å"}, "lowest_mixture_of_other_formulas": [{"formula": "BaAgIn3", "space_group": "I4mm", "share_of_atoms": 0.5, "formation_energy_eV_per_atom": -0.47, "structure_is_from": "OQMD"}, {"formula": "BaGa4", "space_group": "I4/mmm", "share_of_atoms": 0.25, "formation_energy_eV_per_atom": -0.509, "structure_is_from": "the Materials Project"}, {"formula": "BaIn2", "space_group": "Imma", "share_of_atoms": 0.15, "formation_energy_eV_per_atom": -0.655, "structure_is_from": "the Materials Project"}, {"formula": "Ag", "share_of_atoms": 0.1}], "energy_above_that_mixture_meV_per_atom": -7}, "notes_on_the_results": {"notes": ["The relaxed crystal is itself among the listed phases, one built by analogy with a form of BaAgIn₂Sn.", "No moments survive from a start with parallel spins."]}, "run_times": {"relaxation_and_ground_state": ["The learned potential PET-MAD, first guess at the structure, which DFT may not use (5 atoms): 10 s on 4 vCPUs (Intel Xeon).", "r²SCAN single point, 4 runs (5 atoms): from 7 s (243 k-points, light settings) to 17 s (800 k-points) on 4 vCPUs (AMD EPYC), summing to 43 s.", "r²SCAN relaxation (5 atoms, 288 k-points, 7 steps): 19 s on 4 vCPUs (AMD EPYC).", "r²SCAN relaxation (5 atoms, 800 k-points, 5 steps): 10 s on 16 vCPUs (AMD EPYC).", "r²SCAN single point with band energies (5 atoms, 400 k-points, bands at 153 k-points): 23 s on 4 vCPUs (AMD EPYC).", "Together these used 9.0 vCPU-minutes."]}}